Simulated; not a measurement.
{"formula": "Bi12TiO20", "space_group": "I23", "property": "relaxed structure and ground state", "method": {"name": "r²SCAN+D4", "program": "dft", "in_general": "The crystal is relaxed with density functional theory in a plane-wave PAW code, using r²SCAN+D4, with spin. That is r²SCAN, a meta-GGA functional, with the D4 correction for dispersion forces. DFT starts from a learned potential's guess (PET-MAD or PET-OMat) where that lies near the starting structure, and from the starting structure too where the guess goes far. A few collinear magnetic orders are tried wherever a moment survives, and the relaxation keeps the starting symmetry unless such an order lowers it. All this is at 0 K, for perfectly ordered crystals, without zero-point energy, spin–orbit coupling or a Hubbard U. D4 adds an attraction between pairs of atoms, whose strength goes by their elements, their numbers of neighbours and their estimated charges, and a term for triples. For many elements the pairs' strength can change abruptly with the number of neighbours, which put steps of up to 40 meV per atom in the energies of their measured crystals as we scaled the cells. Such steps turned up with Be, Na, Mg, K, Ca, Cr, Mn, Fe, Co, Ni, Rb, Sr, Tc, Ru, Pd, In, Sn, Cs, Ba, Eu, Re, Os, Tl and Pb, though seldom with some of them. Smaller ones, of up to about 7 meV per atom, also turned up with some of the other elements, most often Mo and W.", "caveats": ["Spin–orbit coupling, which is left out, may narrow this gap. In our tests on 266 insulators with bismuth, pooled over methods from PBE and r²SCAN to hybrids and G₀W₀, it took 0.45 eV off the gap in the median, and up to 1.7."]}, "structure": {"cell": {"a": 10.164}, "sites": [["Bi", "24f", 0.0152, 0.1762, 0.3192], ["Ti", "2a", 0, 0, 0], ["O", "8c", 0.1929, 0.1929, 0.1929], ["O", "8c", 0.3964, 0.3964, 0.3964], ["O", "24f", 0.0129, 0.3665, 0.7499]], "relaxed_in": "r²SCAN+D4", "starting_structure": "a calculated one from the Materials Project", "before_relaxation": {"space_group": "I23", "cell": {"a": 10.18}, "sites": [["Bi", "24f", 0.0148, 0.1766, 0.3195], ["Ti", "2a", 0, 0, 0], ["O", "8c", 0.1941, 0.1941, 0.1941], ["O", "8c", 0.3961, 0.3961, 0.3961], ["O", "24f", 0.0114, 0.3679, 0.7515]]}}, "values": {"volume_Å3_per_atom": 15.91, "density_g_per_cm3": 9.09, "formation_energy_eV_per_atom": -1.538, "band_gap_eV": 2.83, "least_direct_gap_eV": 3.25, "magnetic_order": "none"}, "notes_on_the_results": {"notes": ["Relaxed Bi₁₂TiO₂₀: space group I23, 33 atoms in the primitive cell, 15.91 Å³ per atom, 9.09 g/cm³", "Neighbours: Bi has 5 O (3 at 2.08 to 2.22 and 2 at 2.59 to 2.61 Å) [1 more O at 3.10 Å]. Ti has 4 O at 1.82 Å [TiO₄ tetrahedron]. O1 has 3 Bi at 2.22 Å. O2 has 1 Ti at 1.82 Å and 3 Bi at 2.61 Å. O3 has 3 Bi (1 at 2.08, 1 at 2.22 and 1 at 2.59 Å, the nearest two 120° apart). The shortest Bi–Bi distance is 3.60 Å and Bi–Ti 3.71 Å.", "Formation energy: −1.538 eV per atom, from rhombohedral Bi (space group R-3m), ω-Ti (space group P6/mmm; r²SCAN+D4 puts this form 18 meV per atom lower than hcp Ti) and O₂ molecules.", "Magnetism: no moments survive from a start with parallel spins.", "Band gap (r²SCAN+D4): 2.83 eV, indirect, from Γ to H. The least direct gap is 3.25 eV, at a point near k = (0.6, 0.07, 0). Spin–orbit coupling, which is left out, may narrow this gap. In our tests on 266 insulators with bismuth, pooled over methods from PBE and r²SCAN to hybrids and G₀W₀, it took 0.45 eV off the gap in the median, and up to 1.7. Here k is in the reciprocal axes of the conventional cell."]}, "run_times": {"this_calculation": ["The learned potential PET-MAD, first guess at the structure, which DFT may not use (33 atoms): 13 s on 4 vCPUs (AMD EPYC).", "r²SCAN+D4 single point (33 atoms, 3×3×3 k-mesh, spin-polarised): 55 s on 4 vCPUs (AMD EPYC).", "r²SCAN+D4 relaxation, 2 runs (33 atoms): 22 s (5×5×5 k-mesh, 2 steps) and 75 s (3×3×3 k-mesh, 9 steps) on 16 vCPUs (AMD EPYC).", "r²SCAN+D4 single point with band energies, 3 runs (33 atoms, 3×3×3 k-mesh): from 22 s (bands at 25 k-points) to 26 s (bands at 37 k-points) on 16 vCPUs (AMD EPYC), summing to 71 s.", "Together these used 49 vCPU-minutes."]}}